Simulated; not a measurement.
{"formula": "CaTa4O11", "space_group": "P6_322", "property": "the electronic and static permittivities, Born charges and optical vibrations at Γ", "method": {"name": "the dielectric response, starting from the crystal as relaxed in PBEsol", "program": "our DFT code", "run_in": "PBEsol", "as_run": ["Our DFT code calculated the response to a field and the vibrations at Γ by perturbation theory in PBEsol, for the relaxed crystal. The k-mesh may be coarse for the vibrations. It wasn't refined further, since a small error in their forces would change the static permittivity by under 4%."], "by_quantity": ["birefringence: PBEsol, of the electrons alone, at long wavelengths; in size", "refractive index: PBEsol, of the electrons alone, at long wavelengths"], "in_general": "Perturbation theory gives the electronic permittivity and, except in most magnets, the Born charges. Where it can't take the ground state's functional, another stands in. Harmonic vibrations give the ions' part. Against measurements, r²SCAN's electronic permittivity was typically 5% off (HSE06's 2%), at worst 31% high or 66% low, and the top frequency 3%. Across 120 crystals, r²SCAN's static permittivity was typically 4% off below 20, and 21% above. Our DFT code gives the electrons' response and force constants. A repeat uses VASP. Our own scripts take slopes where runs give only forces or Berry phases, impose symmetry and sum rules, find the modes, and apply Gonze and Lee's formulas."}, "caution": "Some of these results are doubtful; see the notes after them.", "structure": {"cell": {"a": 6.203, "c": 12.295}, "sites": [["Ca", "2c", "1/3", "2/3", 0.25], ["Ta", "2d", "1/3", "2/3", 0.75], ["Ta", "6g", 0.6393, 0, 0], ["O", "4f", "1/3", "2/3", 0.0349], ["O", "6g", 0.2471, 0, 0], ["O", "12i", 0.0539, 0.4346, 0.6558]], "relaxed_in": "PBEsol", "starting_structure": "a measured one from the Crystallography Open Database"}, "values": {"electronic_permittivity": 5.18, "static_permittivity": 37.6, "refractive_index": 2.277, "birefringence": 0.074, "lowest_optical_vibration_at_Γ_in_cm⁻¹": 61, "highest_vibration_at_Γ_without_the_longitudinal_shift_in_cm⁻¹": 890, "highest_vibration_at_Γ_with_the_longitudinal_shift_in_cm⁻¹": 890}, "notes_on_the_results": {"notes": ["Our DFT code calculated the response to a field and the vibrations at Γ by perturbation theory in PBEsol, for the relaxed crystal. The k-mesh may be coarse for the vibrations. It wasn't refined further, since a small error in their forces would change the static permittivity by under 4%.", "Electronic permittivity ε∞, with the ions held: 5.07 in the plane of a and b and 5.41 along c, with a mean of 5.18. Well below the gap and above the vibrations, the mean gives a refractive index of 2.277, and the birefringence is 0.074, with the higher index for a field along c.", "Born charges in e, as means over directions: Ca +2.56 (principal values +2.42, +2.42 and +2.86), Ta1 +7.59 (principal values +6.26, +6.26 and +10.25), Ta2 +7.11 (principal values +6.17, +6.70 and +8.45), O1 −2.72 (principal values −3.35, −3.35 and −1.48), O2 −2.88 (principal values −5.49, −2.20 and −0.96), O3 −2.90 (principal values −5.70, −1.99 and −1.00).", "Static permittivity, with the ions free and the cell held: 30.9 in the plane of a and b and 51.2 along c, with a mean of 37.6. Of the 32.4 that the ions add to the mean, 7.55 comes from the vibration at 160 cm⁻¹ (kinetic energy 41% O, 39% Ca and 20% Ta), 5.24 from that at 113 cm⁻¹ (59% Ta, 25% Ca and 16% O) and 3.80 from that at 273 cm⁻¹ (72% O and 28% Ta). The polar vibrations' mean frequency, weighted by what each adds and taken over inverse squares, is 168 cm⁻¹.", "Optical vibrations at Γ, without the longitudinal shift, run from 61 to 890 cm⁻¹, and number 93. The lowest one's kinetic energy is 90% Ta, and the highest one's 100% O. With the field that a long polar wave brings, the polar vibrations reach 888 cm⁻¹ at most, so the highest frequency is still the 890 of one that isn't polar."]}, "run_times": {"this_calculation": ["Our DFT code, PBEsol DFPT Γ-point phonons, permittivity and Born charges with their ground state (32 atoms, 32 k-points, further k-points of its own for the field's response): 99 s on 16 vCPUs (AMD EPYC)."]}}